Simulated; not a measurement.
{"formula": "KCrSn2Cl8", "space_group": "P-1", "property": "magnetic ground state among collinear orders", "method": {"name": "r²SCAN+U+rVV10 (U = 1 eV on Cr)", "program": "dft", "known_error": "On oxides and halides with a U in our tests, it told rightly whether a magnet has a net moment or is an antiferromagnet in 158 of 184, missed measured ordered moments by 0.3 μB on average, and gave an order to 10 of 11 that really have none. Its competing phases and elements may have used any of our builds. Put on one zero, their energies agreed within 0.13 meV per atom in nine of ten, but about one magnetic run in fifty ended in another state."}, "notes": ["The moments are spins alone, and a site's is that within a sphere whose radius is about 0.4 of its atom's shortest bond.", "The values with spin–orbit coupling rest on a further run, with no atom moved and the spins started along c. All the others leave it out.", "In our tests on five chlorides and bromides, the gap in r²SCAN with a U was up to 1.5 eV too narrow."], "caution": "Some of these results are doubtful; see the notes after them.", "values": {"magnetic_order": "ferromagnetic", "kind_of_order_is_decided_in_this_method": false, "net_moment_μB_per_formula_unit": 3.0, "magnetisation_T": 0.11, "site_moments_μB": {"Cr": 2.72}, "with_spin_orbit": {"sizes_of_spin_moments_μB": {"Cr": 2.72}, "net_spin_moment_μB_per_formula_unit": 3.0}, "without_it_on_the_same_k_points": {"sizes_of_spin_moments_μB": {"Cr": 2.72}, "net_spin_moment_μB_per_formula_unit": 3.0}, "list_of_orders": [{"order": "parallel spins", "energy_meV_per_magnetic_atom": 0}, {"order": "spins opposed in none of the Cr–Cr pairs at 6.38 Å, none at 6.48 Å and all at 8.13 Å", "energy_meV_per_magnetic_atom": 0.0}, {"order": "spins opposed in all of the Cr–Cr pairs at 6.38 Å, all at 6.48 Å and none at 8.13 Å", "energy_meV_per_magnetic_atom": 0.1}, {"order": "spins opposed in all of the Cr–Cr pairs at 6.38 Å, all at 6.48 Å and all at 8.13 Å", "energy_meV_per_magnetic_atom": 0.1}]}, "structure": {"cell": {"a": 6.385, "b": 6.483, "c": 8.133, "alpha": 88.26, "beta": 71.7, "gamma": 97.18}, "sites": [["K", "1a", 0, 0, 0], ["Cr", "1b", 0, 0, 0.5], ["Sn", "2i", 0.3577, 0.4587, 0.2742], ["Cl", "2i", 0.0994, 0.7046, 0.6128], ["Cl", "2i", 0.2176, 0.2094, 0.6326], ["Cl", "2i", 0.2536, 0.5638, 0.0011], ["Cl", "2i", 0.317, 0.0404, 0.2413]], "relaxed_in": "r²SCAN+U+rVV10 (U = 1 eV on Cr)", "starting_structure": "a calculated one from the Alexandria database"}, "ground_state": {"method": "r²SCAN+U+rVV10", "program": "dft", "energy_above_hull_meV_per_atom": 34}, "notes_on_the_results": {"notes": ["By their coarse meshes of k-points, the list's energies can be several meV off.", "The lowest orders that were compared lie within 1 meV per magnetic atom of each other, so in this method the crystal would order only below about 10 K, if at all, unless other pairs of spins couple more strongly.", "The crystal's relaxation moved far from the starting structure.", "The magnetic order is undecided, since the lowest states are too close to rank with confidence. One of them has opposed spins and no net moment, and the values are for another.", "This is the lowest state found from 13 collinear starts. The list's distances and energies, per Cr, are from rougher runs with fewer k-points, on the structure relaxed from parallel spins. With the full k-points, and relaxed only where that promised a gain, the best other state lies within 0.1 meV per Cr of it. The gap depends on the order: in r²SCAN+U+rVV10 and on the same k-points, another state, with opposed spins and no net moment, has a gap that is 0.07 eV wider. The list leaves out further states, from +0.2 up."]}}